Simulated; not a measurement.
{"film": "amorphous Ga–Zn oxide (Ga:Zn = 1:2)", "defect": "one added H", "series": "Added H atoms in amorphous Ga–Zn oxide (Ga:Zn = 1:2), from site to site", "method": "Plane-wave PAW DFT in our DFT code, at the one k-point (¼, ¼, ¼) and at the film's own fixed lattice. r²SCAN found the structures, with the middle of a smooth cutoff at 330 eV in the searches and then at 540 eV. HSE06, DD-PBE0 and HISS are single points at those structures, at 510 eV. DD-PBE0 has 1/ε∞ = 0.302 of exact exchange, by the film's calculated ε∞, and HISS is a double range-separated hybrid. An even number of electrons was relaxed without spin, and then tested for a lower magnetic state in r²SCAN, but in the hybrids only at saddles with a narrow gap. \"HSE06, relaxed\" is no single point, but has each structure converged again in HSE06. At each charge DFT relaxed starting structures about the site, and for a full shell that stayed there a learned potential proposed more. The lowest form at the site was taken, which needn't be the lowest in the cell. Where hops were searched, it then settled, step by step, into any lower minimum that it reaches with its electrons kept, either over less than 0.2 eV or, if that minimum is no hop away, by a way no higher than its lowest hop. Values are for the settled form unless they say otherwise. H was searched throughout one sphere, of radius 3.5 Å about an O, so its forms lie at different places. At +1 it's a hydroxyl. At −1 it was searched as H⁻ on metal, and separately as a hydroxyl beside two electrons that metals trap within 4.2 Å of the H, and a level takes the lower of those in each method unless it says otherwise. That second search mostly began by drawing two metals together as the O between them made way. It had no learned potential, hops or settling, so how fast its form arises is unknown, and charge 0 wasn't started from it. A hop moves an O or H by over 1.5 Å to another site, or changes what an H is bonded to. It keeps any trapped electrons at every minimum and saddle on its way, and in r²SCAN has a barrier back of at least 0.15 eV. Its barrier is r²SCAN's highest saddle over the start, with no zero-point energy or correction for images. Where it has several, those within 0.1 eV of that one were tested too, and some lower ones, as where its prefactor is large. Its rate adds the waiting time over any of them that lengthens the wait by a quarter or more in some method. An untested one may still be the slowest. A rate is along that one way, and counts no time in any minimum but the start. A hop's end may fall further. A single hop may be undone, so these aren't the activation energies of diffusion. Climbing-image nudged elastic bands (NEBs) ran towards the likeliest neighbouring minima. A saddle was sought at each hump, and any that converged was relaxed down both sides, until saddles, or NEBs with no hump, joined the two ends, or a few rounds had run. The lowest hops found are given, with each sort of end in turn. Rates are from harmonic transition-state theory with quantum modes and no thermal expansion, times Skodje and Truhlar's tunnelling factor for a parabolic barrier. A prefactor is one saddle's rate divided by exp(−barrier/kT), so it includes the zero-point energy, which the barrier leaves out. Every method's rate has r²SCAN's prefactor, in which any other mode within 15 cm⁻¹ of zero counts as 15. The modes are the whole cell's, at the lower cutoff. Structures and charges are r²SCAN's. In, Ga and Zn count as bonded to O within 2.65, 2.35 and 2.5 Å, and to H within 2.45, 2.2 and 2.25. A bond to O is broken or made if it passes that by 0.15 Å on both sides. Coordinates are in Å from the O, the vacant site, the H or the middle of two H.", "film's_making": "The film is modelled by 7 cubic, periodic and stoichiometric cells of 156 atoms, with no surface and no hydrogen of their own. A learned potential cooled each from a melt, at 30 K/ps from 1,900 to 700 K, at no pressure. Most compositions were cooled more slowly, but those like this one then tend to crystallise. 1 more of this film's cells was dropped for beginning to crystallise. r²SCAN relaxed the cells to zero pressure, though a cube keeps a shear stress of about 1 GPa, and aged them: it put a vacancy (neutral, and +2) or a proton at each O, or a hydride beside each metal atom, relaxed, undid that and relaxed again, and kept any form that was over 0.04 eV lower with no O–O or metal–metal bond. A wider search can still find lower ones. A sputtered or ALD film isn't made so, and its structure may differ.", "known_errors": "At 34 sites r²SCAN's search was repeated with twice the effort and another seed. Of their 50 lowest barriers, 37 stayed within 0.05 eV. The rest moved by a median of 24%, and three several-fold, mostly as the defect began in another form. At the full cutoff and with opposite finite differences, 12 hops' r²SCAN prefactors moved by 0.08 of a decade (root mean square; 20%), but the harmonic approximation itself wasn't tested. Converged again in cells eight times as large, in r²SCAN at the lower cutoff, 61 barriers moved by 0.10 eV (root mean square; 12% of their mean), and most where the defect rearranges the film widely. Nine more had saddles whose filled level lay over r²SCAN's conduction edge or within 0.3 eV of it, and at least four of those ionised. Even with their electrons kept at the defect, the nine fell by 25% on average (17% in HSE06 at those structures), and two by over 75%. At the same structures, 31 r²SCAN barriers differed in VASP by 0.05 eV (root mean square; 6%). Against the RPA at the same structures, 36 barriers of defects with H were on average 12% lower in r²SCAN, and 7 to 8% in HSE06 and DD-PBE0, while HISS's scattered by 12%. For 24 of bare vacancies, the root mean square difference was 5% in HSE06 and DD-PBE0, 10% in r²SCAN and 14% in HISS. ", "lab_check": "We found no measurement of single hops in a film, or of H⁻'s, so only H⁺'s long-range diffusion was tested. For H⁺ in crystalline In₂O₃, HSE06's diffusivity at 450 °C was 6 times the measured one, within our bar of 30 times, but its activation energy was 44% (0.21 eV) too high, which misses our bar of 25%. In amorphous InGaZnO₄, HSE06's diffusivity (a geometric mean of eight cells) was off from four measured ones by a factor of 12 (from the logarithms' root mean square), within the bar of 30, being about 12 times too low at 100 °C and 19 times too high at 400. Its activation energy was 54% (0.44 eV) over the slope through those four, which misses the bar of 25%, and the other methods' were 46 to 68% over. The search was widened after the first comparison, in which HSE06 had a factor of 14 and 61%. The four are from one study, by way of a later paper's figure, of films rich in H whose ratio we took to be 1:1:1, and don't lie on one line: deuterium's slope up to 200 °C is 0.89 eV, and H's from 300 °C is 1.29. In crystalline ZnO, where we set no bar as measured slopes disagree, HSE06's diffusivity at 300 °C was about 85 times two measured ones, which traps may lower. Models of films' anneals and transistors' drift that were built on like calculations have missed their tests against measurements.", "cell": {"atoms": "Ga24 Zn48 O84", "side_Å": 12.62, "film's_density_g/cm³": 5.14}, "site": "cell 7, site 122, an O that was chosen at random, apart from its cell's others", "charges": [{"charge": "+1", "start": {"hydrogen_is": "a hydroxyl", "hydrogen": [{"nearest_O_Å": 0.969, "next_O_Å": 2.42, "between_those_O_Å": 2.77, "nearest_O's_metals": "Zn at 2.01 Å (4 O), Zn at 2.04 Å (4 O), Zn at 2.05 Å (4 O)", "Bader_charge_e": 0.59}]}, "search": "14 relaxations at neighbouring places, 41 NEBs and 48 saddles", "hops": [{"hop": "the proton moves to another O", "saddles_on_the_way": 2, "H_moves_Å": [1.52], "film's_change": {"furthest_move": "Zn by 1.44 Å", "move_over_0.5_Å": "1 Zn", "bonds_broken": "1 Ga–O and 1 Zn–O", "bonds_made": "1 Zn–O"}, "saddle": {"its_unstable_mode_moves_most": "H", "hydrogen": [{"nearest_O_Å": 1.172, "next_O_Å": 1.28, "between_those_O_Å": 2.39, "nearest_O's_metals": "Ga at 1.93 Å (4 O), Zn at 1.97 Å (3 O), Zn at 2.10 Å (4 O)", "Bader_charge_e": 0.61}], "atoms_within_3.5_Å_of_the_moving_H_xyz": "H 0.00 0.00 0.00; O -0.96 -0.32 0.59; O 1.04 0.71 -0.19; Zn 0.19 0.97 1.78; Zn -0.48 -2.06 1.37; Zn 0.16 2.23 -1.16; Ga -2.51 0.45 -0.27; O -1.74 1.56 -1.64; Zn 2.13 0.33 -1.97; O -0.45 -2.56 -1.77; Zn 2.98 0.85 0.71; O -1.12 2.33 2.14; O 1.20 -2.37 2.19", "imaginary_wavenumber_cm⁻¹": 767}, "end": {"hydrogen_is": "a hydroxyl", "hydrogen": [{"nearest_O_Å": 0.978, "next_O_Å": 2.21, "between_those_O_Å": 2.73, "nearest_O's_metals": "Ga at 1.98 Å (4 O), Zn at 2.11 Å (4 O), Zn at 2.23 Å (4 O)", "Bader_charge_e": 0.6}]}, "end_over_the_start_eV": {"r²SCAN": 0.22, "HSE06": 0.21, "DD-PBE0": 0.21, "HISS": 0.24, "HSE06, relaxed": 0.21}, "barrier_eV": {"r²SCAN": 0.48, "HSE06": 0.45, "DD-PBE0": 0.47, "HISS": 0.49, "HSE06, relaxed": 0.45}, "barrier's_range_across_methods": {"eV": 0.04, "percent_of_their_mean": 9}, "zero-point_change_eV": -0.13, "rates": {"100 °C": {"prefactor_THz": 3400.0, "log10_of_the_rate_per_second": {"r²SCAN": 9.1, "HSE06": 9.4, "DD-PBE0": 9.2, "HISS": 8.8, "HSE06, relaxed": 9.4}, "range_in_decades": 0.6, "H's_rate_over_D's": 4.2}, "250 °C": {"prefactor_THz": 1100.0, "log10_of_the_rate_per_second": {"r²SCAN": 10.4, "HSE06": 10.7, "DD-PBE0": 10.5, "HISS": 10.3, "HSE06, relaxed": 10.7}, "range_in_decades": 0.4, "H's_rate_over_D's": 2.9}, "400 °C": {"prefactor_THz": 600.0, "log10_of_the_rate_per_second": {"r²SCAN": 11.2, "HSE06": 11.4, "DD-PBE0": 11.3, "HISS": 11.1, "HSE06, relaxed": 11.4}, "range_in_decades": 0.3, "H's_rate_over_D's": 2.3}}}, {"hop": "the proton moves to another O", "saddles_on_the_way": 1, "H_moves_Å": [1.9], "film's_change": {"furthest_move": "O by 0.59 Å", "move_over_0.5_Å": "1 O", "bonds_broken": "1 Ga–O and 1 Zn–O"}, "saddle": {"its_unstable_mode_moves_most": "H", "hydrogen": [{"nearest_O_Å": 1.209, "next_O_Å": 1.28, "between_those_O_Å": 2.42, "nearest_O's_metals": "Ga at 1.94 Å (4 O), Zn at 2.03 Å (4 O), Zn at 2.18 Å (4 O)", "Bader_charge_e": 0.61}], "atoms_within_3.5_Å_of_the_moving_H_xyz": "H 0.00 0.00 0.00; O 1.09 -0.52 0.13; O -0.91 0.83 0.37; Zn 0.80 1.33 1.25; Zn 0.60 -2.04 1.38; Ga 2.43 -0.60 -1.27; Zn -1.79 2.13 -0.80; Zn -2.06 0.96 2.01; O 1.07 2.87 0.15; Zn 0.24 0.61 -3.01; O 2.00 1.01 -2.16; O -0.58 -1.08 -3.03; O -1.05 -2.18 2.52", "imaginary_wavenumber_cm⁻¹": 1156}, "end": {"hydrogen_is": "a hydroxyl", "hydrogen": [{"nearest_O_Å": 0.979, "next_O_Å": 2.11, "between_those_O_Å": 2.78, "nearest_O's_metals": "Ga at 1.99 Å (4 O), Zn at 2.13 Å (4 O), Zn at 2.28 Å (4 O)", "Bader_charge_e": 0.59}]}, "end_over_the_start_eV": {"r²SCAN": 0.65, "HSE06": 0.72, "DD-PBE0": 0.75, "HISS": 0.79, "HSE06, relaxed": 0.72}, "barrier_eV": {"r²SCAN": 0.95, "HSE06": 1.02, "DD-PBE0": 1.07, "HISS": 1.16, "HSE06, relaxed": 1.02}, "barrier's_range_across_methods": {"eV": 0.21, "percent_of_their_mean": 20}, "zero-point_change_eV": -0.15, "rates": {"100 °C": {"prefactor_THz": 2700.0, "log10_of_the_rate_per_second": {"r²SCAN": 2.6, "HSE06": 1.7, "DD-PBE0": 1.0, "HISS": -0.2, "HSE06, relaxed": 1.6}, "range_in_decades": 2.9, "H's_rate_over_D's": 5.7}, "250 °C": {"prefactor_THz": 560.0, "log10_of_the_rate_per_second": {"r²SCAN": 5.6, "HSE06": 4.9, "DD-PBE0": 4.5, "HISS": 3.6, "HSE06, relaxed": 4.9}, "range_in_decades": 2.1, "H's_rate_over_D's": 3.4}, "400 °C": {"prefactor_THz": 260.0, "log10_of_the_rate_per_second": {"r²SCAN": 7.3, "HSE06": 6.8, "DD-PBE0": 6.4, "HISS": 5.7, "HSE06, relaxed": 6.8}, "range_in_decades": 1.6, "H's_rate_over_D's": 2.6}}}, {"hop": "the proton moves to another O", "saddles_on_the_way": 3, "at_the_highest": "H turns on its O", "H_moves_Å": [2.96], "film's_change": {"furthest_move": "Zn by 1.44 Å", "move_over_0.5_Å": "2 Zn and 1 O", "bonds_broken": "1 Ga–O and 2 Zn–O", "bonds_made": "1 Zn–O"}, "saddle": {"its_unstable_mode_moves_most": "H", "hydrogen": [{"nearest_O_Å": 0.959, "next_O_Å": 2.42, "between_those_O_Å": 3.06, "nearest_O's_metals": "Zn at 1.95 Å (4 O), Zn at 1.98 Å (4 O)", "Bader_charge_e": 0.52}], "atoms_within_3.5_Å_of_the_moving_H_xyz": "H 0.00 0.00 0.00; O -0.63 -0.01 -0.72; Zn 2.04 0.41 0.88; Zn 0.50 -0.07 -2.35; O 2.06 -1.26 0.00; Zn -1.53 1.66 -1.16; O 1.59 2.01 -0.01; Zn -1.78 0.30 1.97; O -2.87 -0.77 0.88; Zn 1.29 -2.74 1.12; O 2.46 0.32 -2.30; O -0.50 1.60 -2.94; Zn -2.06 -2.46 1.19; O -0.67 0.00 3.41", "imaginary_wavenumber_cm⁻¹": 189}, "end": {"hydrogen_is": "a hydroxyl", "hydrogen": [{"nearest_O_Å": 0.986, "next_O_Å": 1.78, "between_those_O_Å": 2.59, "nearest_O's_metals": "Ga at 1.89 Å (4 O), Zn at 1.99 Å (4 O), Zn at 2.18 Å (4 O)", "Bader_charge_e": 0.62}]}, "end_over_the_start_eV": {"r²SCAN": 0.5, "HSE06": 0.5, "DD-PBE0": 0.51, "HISS": 0.52, "HSE06, relaxed": 0.5}, "barrier_eV": {"r²SCAN": 0.95, "HSE06": 0.94, "DD-PBE0": 0.93, "HISS": 0.87, "HSE06, relaxed": 0.94}, "barrier's_range_across_methods": {"eV": 0.08, "percent_of_their_mean": 9}, "zero-point_change_eV": -0.01, "rates": {"100 °C": {"prefactor_THz": 62.0, "log10_of_the_rate_per_second": {"r²SCAN": 0.9, "HSE06": 1.1, "DD-PBE0": 1.2, "HISS": 2.1, "HSE06, relaxed": 1.1}, "range_in_decades": 1.1, "H's_rate_over_D's": 1.4}, "250 °C": {"prefactor_THz": 68.0, "log10_of_the_rate_per_second": {"r²SCAN": 4.7, "HSE06": 4.7, "DD-PBE0": 4.9, "HISS": 5.5, "HSE06, relaxed": 4.8}, "range_in_decades": 0.8, "H's_rate_over_D's": 1.3}, "400 °C": {"prefactor_THz": 71.0, "log10_of_the_rate_per_second": {"r²SCAN": 6.7, "HSE06": 6.8, "DD-PBE0": 6.9, "HISS": 7.4, "HSE06, relaxed": 6.8}, "range_in_decades": 0.6, "H's_rate_over_D's": 1.3}}}]}, {"charge": "−1", "start": {"hydrogen_is": "H on metal", "hydrogen": [{"nearest_O_Å": 2.256, "its_metals": "Ga at 1.52 Å (3 O)", "Bader_charge_e": -0.33}]}, "search": "41 relaxations at neighbouring places, 23 NEBs and 28 saddles", "ionising": "It can give electrons to the conduction band, as it becomes a hydroxyl. In r²SCAN the lowest such way found has its top 1.60 eV over the start. That is only an upper bound, and has no rate, since the band lies well over its true edge at this k-point.", "hops": [{"hop": "from H on metal to a hydroxyl", "saddles_on_the_way": 2, "H_moves_Å": [1.75], "film's_change": {"furthest_move": "Zn by 1.46 Å", "move_over_0.5_Å": "2 Zn, 2 Ga and 1 O", "bonds_broken": "1 Ga–O and 4 Zn–O", "bonds_made": "2 Ga–O and 1 Zn–O"}, "saddle": {"its_unstable_mode_moves_most": "H", "hydrogen": [{"nearest_O_Å": 1.42, "next_O_Å": 2.56, "between_those_O_Å": 3.12, "nearest_O's_metals": "Zn at 1.93 Å (4 O), Zn at 1.94 Å (4 O), Zn at 2.05 Å (4 O)", "its_metals": "Ga at 1.73 Å (3 O)", "Bader_charge_e": 0.08}], "atoms_within_3.5_Å_of_the_moving_H_xyz": "H 0.00 0.00 0.00; O 0.30 1.34 -0.36; Ga -0.56 -1.07 1.24; Zn 2.03 1.41 0.48; O -1.39 0.44 2.10; Zn -1.03 2.15 0.98; O 0.99 -1.54 -1.88; O -1.74 0.48 -2.15; Zn -0.08 1.74 -2.21; O 2.90 -0.52 0.58; Ga 2.60 -0.97 -1.24; Zn -0.38 -0.71 -2.95; O 0.60 -1.30 2.83; O 1.71 1.24 2.38; Ga 2.19 -1.75 1.88; Zn -3.15 0.39 1.14; O -1.51 -2.73 1.39; Zn 0.90 -3.19 -1.00", "imaginary_wavenumber_cm⁻¹": 1145}, "end": {"hydrogen_is": "a hydroxyl", "hydrogen": [{"nearest_O_Å": 0.967, "next_O_Å": 2.37, "between_those_O_Å": 2.78, "nearest_O's_metals": "Zn at 1.91 Å (4 O), Zn at 1.93 Å (4 O)", "Bader_charge_e": 0.57}], "trapped_electrons": {"of_the_highest_filled_level": "Ga with 3 O has 25% (and gains 0.83 e), Zn with 3 O has 14% (and gains 0.30 e)", "closest_of_those_metals": "Ga–Zn at 2.63 Å, against 3.38 in the perfect film"}}, "end_over_the_start_eV": {"r²SCAN": 0.29, "HSE06": 0.23, "DD-PBE0": 0.26, "HISS": 0.29, "HSE06, relaxed": 0.23}, "barrier_eV": {"r²SCAN": 1.31, "HSE06": 1.35, "DD-PBE0": 1.4, "HISS": 1.4, "HSE06, relaxed": 1.34}, "barrier's_range_across_methods": {"eV": 0.1, "percent_of_their_mean": 7}, "zero-point_change_eV": -0.02, "rates": {"100 °C": {"prefactor_THz": 330.0, "log10_of_the_rate_per_second": {"r²SCAN": -3.2, "HSE06": -3.7, "DD-PBE0": -4.4, "HISS": -4.5, "HSE06, relaxed": -3.6}, "range_in_decades": 1.3, "H's_rate_over_D's": 3.5}, "250 °C": {"prefactor_THz": 160.0, "log10_of_the_rate_per_second": {"r²SCAN": 1.6, "HSE06": 1.2, "DD-PBE0": 0.7, "HISS": 0.7, "HSE06, relaxed": 1.3}, "range_in_decades": 0.9, "H's_rate_over_D's": 2.2}, "400 °C": {"prefactor_THz": 120.0, "log10_of_the_rate_per_second": {"r²SCAN": 4.3, "HSE06": 4.0, "DD-PBE0": 3.6, "HISS": 3.6, "HSE06, relaxed": 4.0}, "range_in_decades": 0.7, "H's_rate_over_D's": 1.9}}}, {"hop": "H moves among the metals", "saddles_on_the_way": 4, "at_the_highest": "a rearrangement on the way", "H_moves_Å": [2.3], "film's_change": {"furthest_move": "Ga by 1.96 Å", "move_over_0.5_Å": "2 Ga, 7 O and 3 Zn", "bonds_broken": "4 Ga–O and 5 Zn–O", "bonds_made": "6 Ga–O and 3 Zn–O"}, "saddle": {"its_unstable_mode_moves_most": "Ga", "hydrogen": [{"nearest_O_Å": 2.307, "its_metals": "Ga at 1.50 Å (2 O)", "Bader_charge_e": -0.36}], "moving_O's_metals": "Zn at 1.94 Å (4 O), Zn at 1.96 Å (4 O), Zn at 2.16 Å (4 O)", "atoms_within_3.5_Å_of_the_moving_O_xyz": "O 0.00 0.00 0.00; Zn -1.77 -0.73 -0.33; Zn 1.26 -0.72 -1.33; Zn -0.97 1.90 -0.32; Ga 0.91 -0.91 2.09; Zn 1.99 1.92 -0.73; H 2.30 -0.83 1.52; O -1.25 2.15 1.58; Zn -1.60 0.44 2.46; O -2.25 -1.24 1.51; O 2.09 1.83 1.09; O -2.69 1.04 -0.82; O 0.28 0.44 3.14; O 2.02 0.88 -2.31; O 2.78 -1.66 -0.58; Zn 0.60 2.32 2.27; O 0.64 -1.31 -3.07; O -2.36 -1.90 -1.64", "imaginary_wavenumber_cm⁻¹": 151}, "end": {"hydrogen_is": "H on metal", "hydrogen": [{"nearest_O_Å": 2.528, "its_metals": "Ga at 1.56 Å (3 O)", "Bader_charge_e": -0.41}]}, "end_over_the_start_eV": {"r²SCAN": 0.84, "HSE06": 0.83, "DD-PBE0": 0.82, "HISS": 0.81, "HSE06, relaxed": 0.82}, "barrier_eV": {"r²SCAN": 1.55, "HSE06": 1.55, "DD-PBE0": 1.55, "HISS": 1.41, "HSE06, relaxed": 1.54}, "barrier's_range_across_methods": {"eV": 0.14, "percent_of_their_mean": 9}, "zero-point_change_eV": 0.07, "rates": {"100 °C": {"prefactor_THz": 21.0, "log10_of_the_rate_per_second": {"r²SCAN": -7.7, "HSE06": -7.6, "DD-PBE0": -7.6, "HISS": -5.8, "HSE06, relaxed": -7.5}, "range_in_decades": 1.9, "H's_rate_over_D's": 0.9}, "250 °C": {"prefactor_THz": 36.0, "log10_of_the_rate_per_second": {"r²SCAN": -1.4, "HSE06": -1.3, "DD-PBE0": -1.4, "HISS": -0.1, "HSE06, relaxed": -1.3}, "range_in_decades": 1.3, "H's_rate_over_D's": 1.0}, "400 °C": {"prefactor_THz": 46.0, "log10_of_the_rate_per_second": {"r²SCAN": 2.0, "HSE06": 2.1, "DD-PBE0": 2.1, "HISS": 3.1, "HSE06, relaxed": 2.1}, "range_in_decades": 1.0, "H's_rate_over_D's": 1.0}}}]}], "note_on_the_runs": "A run of rough relaxations has up to four, with the time of all and the steps of the longest.", "run_times": ["rough r²SCAN relaxations of a search, in our DFT code, 16 runs (157 atoms): 138 to 928 s each on 4 vCPUs (AMD EPYC, Intel Xeon).", "rough r²SCAN bands, with their saddles and descents, in our DFT code, 64 runs (157 atoms): 179 to 8,258 s each on 4 vCPUs (AMD EPYC, Intel Xeon).", "r²SCAN saddle search and single point, in our DFT code, 6 runs (157 atoms): 189 to 396 s each on 8 vCPUs (AMD EPYC, Intel Xeon).", "single points in HSE06, DD-PBE0, HISS, with the search for lower states, in our DFT code, 10 runs (157 atoms): 42 to 56 s each on one H100.", "HSE06 saddle search and single point, in our DFT code, 5 runs (157 atoms): 25 to 31 s each on one H100.", "r²SCAN relaxation and single point, in our DFT code, 5 runs (157 atoms): 155 to 337 s each on 8 vCPUs (AMD EPYC, Intel Xeon).", "HSE06 relaxation and single point, in our DFT code, 5 runs (157 atoms): 23 to 28 s each on one H100.", "the whole cell's rough r²SCAN force constants, by finite differences, in our DFT code, 9 runs (157 atoms): 147 to 195 s each on one H100.", "single points in r²SCAN, HSE06, DD-PBE0, HISS, with the search for lower states, in our DFT code, 4 runs (157 atoms): 41 to 60 s each on one H100."]}